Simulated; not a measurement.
{"formula": "Rb5LiO2Te", "space_group": "P4/mmm", "property": "point defect", "of": {"defect": "N on O's site"}, "method": {"name": "HSE06 supercell at one k-point, with the atoms held where r²SCAN+rVV10 left them after a search in PBEsol, and corrected for its size", "program": "VASP 6.6.1, with our DFT code for the band gap and the permittivities, and pydefect 0.10.1 for the correction"}, "notes": ["Charges from +1 to −1 were calculated, in a supercell of 54 atoms whose images lie 12.3 Å apart. There, at one mean-value k-point, away from Γ, VASP relaxed eight defect structures with PBEsol, and then, with r²SCAN+rVV10, the best at each charge that the defect held. A relaxation stops, often at its first step in the second functional, once it is predicted to gain under 4 meV more in the first or 8 meV in the second, and that gain is counted. One that runs out of steps may have up to 50 meV left. The size correction (after Kumagai and Oba) uses a static permittivity of 7.4 to 7.7 by axis.", "VASP then ran HSE06 on four of the defect's structures and on the perfect cell, with the atoms held. Those are the states that were stable in r²SCAN or might become so, and the hybrid hasn't tested any other charge. The valence-band top is the perfect cell's highest level, moved by r²SCAN's step from its k-point to the true top, and the gap of 2.0 eV is HSE06's by our DFT code. These values leave out spin–orbit coupling, which hardly changes the ground state's gap.", "Each charge's spin was chosen at a k-point that splits degenerate levels, and in PBEsol unless another came close there, so a higher one may be the true one. Only the nearest neighbours are listed, so longer bonds may be left out.", "The remaining notes are on the crystal's structure and ground state.", "Without spin–orbit coupling, a narrow gap in r²SCAN+rVV10 of a compound of Sb, Te, Hg or Tl can be too wide as well as too narrow."], "structure": {"cell": {"a": 5.541, "c": 9.422}, "sites": [["Rb", "1a", 0, 0, 0], ["Rb", "4i", 0, 0.5, 0.2624], ["Li", "1b", 0, 0, 0.5], ["O", "2g", 0, 0, 0.3127], ["Te", "1c", 0.5, 0.5, 0]], "relaxed_in": "r²SCAN+rVV10", "starting_structure": "a calculated one from the Alexandria database"}, "values": {"host_band_gap_eV": 1.95, "stable_charges": [1, 0], "transition_levels": [{"charges": "+1/0", "above_valence_band_eV": 0.69, "below_conduction_band_eV": 1.26}]}, "ground_state": {"method": "r²SCAN+rVV10", "program": "our DFT code", "energy_above_hull_meV_per_atom": 41, "magnetic_order": "none"}, "notes_on_the_results": {"notes": ["As the Fermi level rises through the gap, the defect's charge goes from +1 to 0. (+1/0) lies 0.69 eV above the valence-band top and 1.26 eV below the conduction-band bottom. No negative state was found to be stable in the gap.", "Counting from the valence-band top, the study from r²SCAN+rVV10's energies, in the same gap, has (+1/0) at 0.69 eV.", "At a charge of 0, with one unpaired electron and 79% of the atoms' spin on one N, it has 1 Li at 1.90 Å and 2 Rb at 2.78 Å, where O had 1 Li at 1.77 Å and 2 Rb at 2.81 Å. At a charge of +1, with two unpaired electrons and 80% of the atoms' spin on one N, it has 1 Li at 1.94 Å, where O had 1 Li at 1.77 Å."], "on_the_method": {"known_error": "Only two deep acceptors' levels were checked, which were 0.06 and 0.13 eV deeper than measured."}}, "run_times": {"this_property": ["Our DFT code, r²SCAN single point, 2 runs (9 atoms): 4 s (36 k-points) and 12 s (128 k-points) on 4 vCPUs.", "Our DFT code, r²SCAN single point with band energies, 3 runs (9 atoms): from 4 s (36 k-points, bands at 13 k-points) to 14 s (64 k-points, bands at 4 k-points) on 4 vCPUs, summing to 32 s.", "Our DFT code, HSE06 single point with band energies (9 atoms, 75 k-points, bands at 1 k-point): 70 s on 16 vCPUs (Intel Xeon).", "Our DFT code, r²SCAN DFPT Γ-point phonons, permittivity and Born charges with their ground state (9 atoms, 72 k-points, further k-points of its own for the field's response): 58 s on 16 vCPUs (AMD EPYC).", "pydefect, finite-size charge corrections, 17 runs: 2 to 3 s each on 4 vCPUs (AMD EPYC), summing to 39 s.", "Its runs, timed or not, include those on the perfect crystal, and the semilocal search for the defect's structures."]}}